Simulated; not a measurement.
{"formula": "Ni2Rh", "space_group": "P2_1/m", "property": "plasma frequency and Fermi velocity", "method": {"name": "r²SCAN", "program": "The DFT code and BoltzTraP2 26.3.1", "known_error": "In our tests on 28 metals, its plasma frequencies missed the measured ones by 13% in the median and were mostly too high, most of all in the magnets Fe and FeSn, at 1.7 and 2.6 times the measured."}, "notes": ["BoltzTraP2 interpolated the bands from 2039 irreducible k-points. The sums over the Fermi surface are at 300 K, without spin–orbit coupling. The plasma frequency is Drude's, unscreened. All electrons are taken to have one mean free path λ, which isn't calculated. Correlations that make electrons heavier are left out.", "These are the figures of the magnetic order that is given, and can change much with that order.", "The remaining notes are on the crystal's structure and ground state.", "r²SCAN can give a metal moments that are too large, or that the real one lacks, and can choose the wrong order."], "caution": "The crystal's structure or ground state is in some doubt; see the notes after the results.", "values": {"plasma_frequency_eV": 5.56, "rms_fermi_velocity_1e5_m_per_s": 3.84, "resistivity_times_mean_free_path_1e-16_ohm_m2": 7.02, "lowest_plasma_frequency_eV": 5.04, "highest_plasma_frequency_eV": 6.35, "resistivity_times_mean_free_path_along_best_axis_1e-16_ohm_m2": 5.49, "resistivity_times_mean_free_path_along_worst_axis_1e-16_ohm_m2": 8.69, "spin_polarisation_of_current_percent": 6}, "structure": {"cell": {"a": 4.395, "b": 2.591, "c": 6.245, "beta": 90.49}, "sites": [["Ni", "2e", 0.0833, 0.25, 0.1677], ["Ni", "2e", 0.7585, 0.25, 0.5064], ["Rh", "2e", 0.4111, 0.25, 0.8245]], "relaxed_in": "r²SCAN", "starting_structure": "a calculated one from the Alexandria database"}, "ground_state": {"method": "r²SCAN", "program": "dft", "energy_above_hull_meV_per_atom": 24, "magnetic_order": "ferromagnetic"}, "notes_on_the_results": {"notes": ["The plasma frequency is 6.35 eV along b, 5.20 at 27° from [101] and 5.04 at 7° from [10−1], with a root mean square of 5.56.", "The resistivity times λ is 5.49 × 10⁻¹⁶ Ω m² along b, 7.68 at 16° from [101] and 8.69 at 4° from [10−1], with a harmonic mean of 7.02.", "The mean plasma frequency is 4.05 eV for the majority spin and 3.82 eV for the minority spin, which add in squares. In these sums the two spins have 0.24 and 0.71 states per eV and atom, with root-mean-square velocities of 5.53 and 3.06 × 10⁵ m/s. With one relaxation time, the current's spin polarisation is 6%, in favour of the majority spin.", "The remaining notes are on the crystal's structure and ground state.", "Another structure of this formula, one from Alexandria in space group C2/c, lies 21 meV per atom below the crystal.", "The ground state leaves out spin–orbit coupling, which is strong on Rh, and can change or remove the moments, and with them the order and any gap."]}, "run_times": {"this_property": ["r²SCAN single point with band energies, 9 runs (6 atoms, 1,200 k-points, spin-polarised): from 23 s (bands at 280 k-points) to 38 s (bands at 320 k-points) on 16 vCPUs (Intel Xeon), summing to 4.6 min.", "BoltzTraP2, band interpolation and Boltzmann transport, 3 runs (6 atoms): from 16 s (18 bands, 280 irreducible k-points) to 31 s (19 bands, 2,039 irreducible k-points) on 4 vCPUs (AMD EPYC), summing to 65 s.", "Together these used 77 vCPU-minutes."]}}